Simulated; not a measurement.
{"molecule": "Zr(MeCp)2Me", "what": "How methylbis(methylcyclopentadienyl)zirconium ionises, takes up an electron and breaks into ions, in the gas", "formula": "C13H17Zr", "ligands": {"MeCp": "methylcyclopentadienyl", "Me": "methyl"}, "about": "Each species is calculated as one molecule in vacuum, in its lowest form found. Molecules are chosen to fill series, and some have never been made.", "series": ["The ions of ZrMeX2, in the gas", "The ions of Zr(MeCp)ₙMe, in the gas", "Ions by the loss of X from ZrMeX2, in the gas", "Ions by the loss of Me from ZrMeX2, in the gas", "Ions by the loss of Me from Zr(MeCp)ₙMe, in the gas"], "method": {"program": "PySCF 2.15.1, with density fitting. Our own code converges most of its orbitals, by direct minimisation, moves the atoms, and does some of its sums in a faster order.", "structures": "Relaxed in ωB97X-D3(BJ) and def2-TZVP (def2-SVP on C and H past 12 atoms), with core potentials beyond Kr, and with diffuse s and p functions for an anion. Differences of its forces gave the harmonic vibrations. Hirshfeld's charges and spins rest on spherical, spin-restricted Hartree–Fock atoms in their ground configurations, with fractional fillings.", "search": "A neutral's shapes, conformers and spins were searched with the learned potential OrbMol-v2, and then with DFT. Each ion was relaxed in its likely spins, first in def2-SVP, from the neutral's structure, from forms that the potential proposed and, with up to 8 atoms, from stretched and bent ones. It's the lowest form that any start reached, even if its bonds changed. Other isomers weren't searched for, and may lie lower.", "energies": "Differences of single points on those structures, with all electrons and scalar relativity (X2C), in x2c-TZVPPall with diffuse s, p and d functions (on H, x2c-TZVPall with a diffuse s). Each electronic state is the lowest found in ωB97X-D3(BJ), and the other methods start from it. Open shells are unrestricted, and so is a singlet where that was found to lower it. The main method is ωB97M-V, whose VV10 term is added after convergence, and B2GP-PLYP is a double hybrid. Each species has the spin that is lowest in ωB97M-V, unless all three other functionals put another lower. PBE0, and r²SCAN more so, tend to spread a hole or an extra electron too widely, which makes such ions too stable. An anion counts only if it holds its electron, in ωB97M-V and at its own structure, since the energy of one that doesn't depends on the basis.", "shared_terms": "Every method's value includes the same spin–orbit shift, from two-component X2C with Boettger's screening, in a split-valence basis, with 30% exact and 70% non-collinear Slater exchange, whose spin part is scaled where a transition metal's spin would otherwise change. In tests that scaling itself lowered a state by up to 0.14 eV (2% of an ionisation energy), and which states had it isn't recorded. The shift can also miss much of a degenerate level's lowering, which matters most in small radicals of heavy metals. Adiabatic values and thresholds are for 0 K, with the same unscaled zero-point energies. Vertical ones have none. An affinity is positive where the anion lies below the neutral.", "neutrals_whose_search_was_refined_in_PBE0-D3(BJ)_in_dft": ["Zr(MeCp)2Me", "MeCp", "CH3"]}, "checks_against_measurements": ["On 24 measured vertical ionisation energies of transition metals' compounds (d⁰ and d¹⁰ halides and oxides, metallocenes and two carbonyls), ωB97M-V is off by a mean of 0.22 eV (2.3%), which passes the limit of 5% that was set beforehand, as do its trends. It had no case like this one, so this counts as unchecked.", "On 23 measured adiabatic ionisation energies of transition metals' compounds (small oxides, carbonyls, Cp compounds and three monofluorides), ωB97M-V is off by a mean of 0.22 eV (2.9%), which passes the limit of 5% that was set beforehand, as do its trends. It had no case like this one, so this counts as unchecked.", "On 36 measured adiabatic electron affinities of transition metals' compounds (mostly oxides and carbonyls, with only two halides), ωB97M-V is off by a mean of 0.20 eV (9.8%), which passes the limit of 12% that was set beforehand, as do its trends. It had no case like this one, so this counts as unchecked.", "On 14 measured vertical detachment energies (two thirds of them of metal halides' closed-shell anions), ωB97M-V is off by a mean of 0.13 eV (2.7%), but that is too few to judge. It gave no value for 1 more. Its mean signed error is -2.0%, and its largest is 0.22 eV. Its differences between related molecules are 17% off, and 5 of the 5 that are clearly not zero have the right sign. The other methods' mean errors are PBE0-D3(BJ) 11.1% on 14, r²SCAN-D4 15.0% on 14, B2GP-PLYP-D3(BJ) 5.4% on 14, CCSD(T) 1.2% on 14.", "On 16 measured thresholds of dissociative ionisation (of halomethanes, three hydrides and three carbonyls), ωB97M-V is off by a mean of 0.25 eV (2.1%), which passes the limit of 3% that was set beforehand, as do its trends. It had no case like this one, so this counts as unchecked.", "Vertical affinities and the other thresholds have no check of their own."], "check_of_the_search": "120 of these molecules, of up to 25 atoms, were drawn at random and calculated again from other starts, with twice the search. Of 63 main-group ones, 59 kept their ionisation energies and adiabatic affinity within 0.05 eV (about 0.5% of an ionisation energy), and in 1 a value changed by over 0.2 eV or only one search found the ion. Of 57 with a transition metal, 54 kept their ionisation energies and adiabatic affinity within 0.05 eV (about 0.5% of an ionisation energy), and in none a value changed by over 0.2 eV or only one search found the ion.", "check_in_a_second_code": "Psi4 1.11 repeated ωB97M-V's single points for 56 small molecules drawn at random, from its own first guess and with no search for the electronic state. Of 99 adiabatic ionisation energies and affinities, 88 agree within 0.02 eV (about 0.2% of an ionisation energy, or 1% of an affinity), and 9 differ by over 0.1 eV. In 8 of those Psi4's total energies are the higher, as they would be if it stopped in a higher state. The median difference is 0.3 meV. ", "doubts": ["Some of these results are doubtful; see the notes after them."], "ionisation": {"vertical_ionisation_energy": {"eV": {"ωB97M-V": 5.57, "PBE0-D3(BJ)": 5.55, "r²SCAN-D4": 5.6, "B2GP-PLYP-D3(BJ)": 5.52}, "agreement": "They agree on its sign, and span 0.08 eV (1% of ωB97M-V's).", "of_which_eV": {"spin–orbit": 0.0}}, "adiabatic_ionisation_energy": {"eV": {"ωB97M-V": 5.57, "PBE0-D3(BJ)": 5.54, "r²SCAN-D4": 5.6, "B2GP-PLYP-D3(BJ)": 5.52}, "agreement": "They agree on its sign, and span 0.08 eV (1% of ωB97M-V's).", "of_which_eV": {"zero-point": 0.03, "spin–orbit": 0.0}}, "the_ion's_relaxation_from_the_neutral's_structure_in_ωB97M-V_eV": -0.04, "the_orbital_that_is_emptied_in_ωB97M-V": {"percent_on": {"Zr 4d": 75, "C 2p": 12, "Zr 5s": 10}, "rms_radius_Å": 1.7, "without_that_electron_it_is_a": "singlet"}}, "attachment": {"vertical_electron_affinity": {"eV": {"ωB97M-V": 0.02, "PBE0-D3(BJ)": 0.0, "r²SCAN-D4": 0.04, "B2GP-PLYP-D3(BJ)": 0.14}, "agreement": "They leave its sign open, as one is within 0.05 eV of zero, and span 0.14 eV.", "of_which_eV": {"spin–orbit": 0.0}}, "adiabatic_electron_affinity": {"eV": {"ωB97M-V": 0.19, "PBE0-D3(BJ)": 0.16, "r²SCAN-D4": 0.21, "B2GP-PLYP-D3(BJ)": 0.29}, "agreement": "They agree on its sign, and span 0.13 eV (68% of ωB97M-V's).", "of_which_eV": {"zero-point": 0.11, "spin–orbit": 0.0}}, "anion's_vertical_detachment_energy": {"eV": {"ωB97M-V": 0.26, "PBE0-D3(BJ)": 0.22, "r²SCAN-D4": 0.26, "B2GP-PLYP-D3(BJ)": 0.35}, "agreement": "They agree on its sign, and span 0.13 eV (50% of ωB97M-V's).", "of_which_eV": {"spin–orbit": 0.0}}, "the_ion's_relaxation_from_the_neutral's_structure_in_ωB97M-V_eV": -0.06, "the_extra_electron's_orbital_in_the_relaxed_anion_in_ωB97M-V": {"percent_on": {"Zr 4d": 63, "C 2p": 24, "Zr 5s": 10}, "rms_radius_Å": 2.1, "without_that_electron_it_is_a": "doublet"}}, "breaking": {"a_threshold_is": "The least energy that an electron has to bring, for two parts at rest in their lowest forms. An ion can appear later than that, since no barrier or rate of breaking is calculated, and attachment happens only at the molecule's resonances, which aren't calculated either. A negative threshold means that the step gives out energy. To break a bond into neutrals or an ion pair, an electron usually has to excite the molecule first, which can take several eV more than the energy given. Only the breaks that are listed were calculated, and another, such as one within a ligand or the loss of H2 or HX, may need less.", "breaks": [{"parts": [{"species": "Zr(MeCp)Me", "name": "methyl(methylcyclopentadienyl)zirconium", "spins": {"Zr(MeCp)Me": "triplet", "Zr(MeCp)Me⁺": "doublet", "Zr(MeCp)Me⁻": "quartet"}, "in_ωB97M-V_eV": {"adiabatic ionisation energy": 5.6, "adiabatic electron affinity": 0.34}}, {"species": "MeCp", "name": "methylcyclopentadienyl radical", "spins": {"MeCp": "doublet", "MeCp⁺": "triplet", "MeCp⁻": "singlet"}, "in_ωB97M-V_eV": {"adiabatic ionisation energy": 8.0, "adiabatic electron affinity": 1.6}}], "thresholds": [{"bond dissociation energy at 0 K": "Zr(MeCp)2Me → Zr(MeCp)Me + MeCp", "eV": {"ωB97M-V": 4.76, "PBE0-D3(BJ)": 4.56, "r²SCAN-D4": 4.41, "B2GP-PLYP-D3(BJ)": 4.88}, "agreement": "They agree on its sign, and span 0.47 eV (10% of ωB97M-V's).", "of_which_eV": {"zero-point": -0.19, "spin–orbit": 0.0}}, {"dissociative ionisation": "e⁻ + Zr(MeCp)2Me → Zr(MeCp)Me⁺ + MeCp + 2 e⁻", "eV": {"ωB97M-V": 10.36, "PBE0-D3(BJ)": 10.17, "r²SCAN-D4": 10.06, "B2GP-PLYP-D3(BJ)": 10.52}, "agreement": "They agree on its sign, and span 0.46 eV (4% of ωB97M-V's).", "of_which_eV": {"zero-point": -0.14, "spin–orbit": 0.0}, "dissociation_energy_of_Zr(MeCp)2Me⁺_into_these_in_ωB97M-V_eV": 4.79}, {"dissociative ionisation": "e⁻ + Zr(MeCp)2Me → Zr(MeCp)Me + MeCp⁺ + 2 e⁻", "eV": {"ωB97M-V": 12.76, "PBE0-D3(BJ)": 12.46, "r²SCAN-D4": 12.25, "B2GP-PLYP-D3(BJ)": 12.76}, "agreement": "They agree on its sign, and span 0.51 eV (4% of ωB97M-V's).", "of_which_eV": {"zero-point": -0.16, "spin–orbit": 0.0}, "dissociation_energy_of_Zr(MeCp)2Me⁺_into_these_in_ωB97M-V_eV": 7.19}, {"dissociative attachment": "e⁻ + Zr(MeCp)2Me → Zr(MeCp)Me⁻ + MeCp", "eV": {"ωB97M-V": 4.42, "PBE0-D3(BJ)": 4.06, "r²SCAN-D4": 3.86, "B2GP-PLYP-D3(BJ)": 4.52}, "agreement": "They agree on its sign, and span 0.66 eV (15% of ωB97M-V's).", "of_which_eV": {"zero-point": -0.26, "spin–orbit": 0.0}, "dissociation_energy_of_Zr(MeCp)2Me⁻_into_these_in_ωB97M-V_eV": 4.61}, {"dissociative attachment": "e⁻ + Zr(MeCp)2Me → Zr(MeCp)Me + MeCp⁻", "eV": {"ωB97M-V": 3.16, "PBE0-D3(BJ)": 3.01, "r²SCAN-D4": 2.9, "B2GP-PLYP-D3(BJ)": 3.23}, "agreement": "They agree on its sign, and span 0.33 eV (10% of ωB97M-V's).", "of_which_eV": {"zero-point": -0.21, "spin–orbit": 0.0}, "dissociation_energy_of_Zr(MeCp)2Me⁻_into_these_in_ωB97M-V_eV": 3.35}, {"ion pair": "e⁻ + Zr(MeCp)2Me → Zr(MeCp)Me⁺ + MeCp⁻ + e⁻", "eV": {"ωB97M-V": 8.76, "PBE0-D3(BJ)": 8.63, "r²SCAN-D4": 8.55, "B2GP-PLYP-D3(BJ)": 8.87}, "agreement": "They agree on its sign, and span 0.32 eV (4% of ωB97M-V's).", "of_which_eV": {"zero-point": -0.16, "spin–orbit": 0.0}}]}, {"parts": [{"species": "Zr(MeCp)2", "name": "bis(methylcyclopentadienyl)zirconium", "spins": {"Zr(MeCp)2": "triplet", "Zr(MeCp)2⁺": "doublet", "Zr(MeCp)2⁻": "quartet"}, "in_ωB97M-V_eV": {"adiabatic ionisation energy": 5.01, "adiabatic electron affinity": 0.25}}, {"species": "CH3", "name": "methyl radical", "spins": {"CH3": "doublet", "CH3⁺": "singlet", "CH3⁻": "singlet"}, "in_ωB97M-V_eV": {"adiabatic ionisation energy": 9.74, "adiabatic electron affinity": 0.05}}], "thresholds": [{"bond dissociation energy at 0 K": "Zr(MeCp)2Me → Zr(MeCp)2 + CH3", "eV": {"ωB97M-V": 3.03, "PBE0-D3(BJ)": 2.86, "r²SCAN-D4": 2.76, "B2GP-PLYP-D3(BJ)": 3.0}, "agreement": "They agree on its sign, and span 0.27 eV (9% of ωB97M-V's).", "of_which_eV": {"zero-point": -0.15, "spin–orbit": 0.0}}, {"dissociative ionisation": "e⁻ + Zr(MeCp)2Me → Zr(MeCp)2⁺ + CH3 + 2 e⁻", "eV": {"ωB97M-V": 8.03, "PBE0-D3(BJ)": 7.89, "r²SCAN-D4": 7.86, "B2GP-PLYP-D3(BJ)": 8.0}, "agreement": "They agree on its sign, and span 0.17 eV (2% of ωB97M-V's).", "of_which_eV": {"zero-point": -0.11, "spin–orbit": 0.0}, "dissociation_energy_of_Zr(MeCp)2Me⁺_into_these_in_ωB97M-V_eV": 2.47}, {"dissociative ionisation": "e⁻ + Zr(MeCp)2Me → Zr(MeCp)2 + CH3⁺ + 2 e⁻", "eV": {"ωB97M-V": 12.76, "PBE0-D3(BJ)": 12.85, "r²SCAN-D4": 12.91, "B2GP-PLYP-D3(BJ)": 12.78}, "agreement": "They agree on its sign, and span 0.15 eV (1% of ωB97M-V's).", "of_which_eV": {"zero-point": -0.11, "spin–orbit": 0.0}, "dissociation_energy_of_Zr(MeCp)2Me⁺_into_these_in_ωB97M-V_eV": 7.19}, {"dissociative attachment": "e⁻ + Zr(MeCp)2Me → Zr(MeCp)2⁻ + CH3", "eV": {"ωB97M-V": 2.77, "PBE0-D3(BJ)": 2.44, "r²SCAN-D4": 2.25, "B2GP-PLYP-D3(BJ)": 2.64}, "agreement": "They agree on its sign, and span 0.52 eV (19% of ωB97M-V's).", "of_which_eV": {"zero-point": -0.21, "spin–orbit": 0.0}, "dissociation_energy_of_Zr(MeCp)2Me⁻_into_these_in_ωB97M-V_eV": 2.96}, {"dissociative attachment": "e⁻ + Zr(MeCp)2Me → Zr(MeCp)2 + CH3⁻", "eV": {"ωB97M-V": 2.97, "PBE0-D3(BJ)": 2.93, "r²SCAN-D4": 2.89, "B2GP-PLYP-D3(BJ)": 3.05}, "agreement": "They agree on its sign, and span 0.16 eV (5% of ωB97M-V's).", "of_which_eV": {"zero-point": -0.18, "spin–orbit": 0.0}, "dissociation_energy_of_Zr(MeCp)2Me⁻_into_these_in_ωB97M-V_eV": 3.16}, {"ion pair": "e⁻ + Zr(MeCp)2Me → Zr(MeCp)2⁺ + CH3⁻ + e⁻", "eV": {"ωB97M-V": 7.98, "PBE0-D3(BJ)": 7.96, "r²SCAN-D4": 7.99, "B2GP-PLYP-D3(BJ)": 8.04}, "agreement": "They agree on its sign, and span 0.08 eV (1% of ωB97M-V's).", "of_which_eV": {"zero-point": -0.14, "spin–orbit": 0.0}}]}], "notes": ["In ωB97M-V the lowest dissociative ionisation here is e⁻ + Zr(MeCp)2Me → Zr(MeCp)2⁺ + CH3 + 2 e⁻, at 8.03 eV. It's the lowest in the other methods too.", "In ωB97M-V the lowest dissociative attachment here is e⁻ + Zr(MeCp)2Me → Zr(MeCp)2⁻ + CH3, at 2.77 eV. It's the lowest in the other methods too."]}, "structures": [{"species": "Zr(MeCp)2Me", "spin": "doublet", "⟨S²⟩_in_ωB97M-V": 0.75, "in_ωB97X-D3(BJ)": {"parts": [{"part": "Zr", "count": 1, "Hirshfeld_charge_e": 0.38, "Hirshfeld_spin": 0.75}, {"part": "MeCp", "count": 1, "distances_Å": {"Zr–C": [2.462, 2.468, 2.484, 2.492, 2.524]}, "Hirshfeld_charge_e": -0.06, "Hirshfeld_spin": 0.12}, {"part": "MeCp", "count": 1, "distances_Å": {"Zr–C": [2.461, 2.473, 2.474, 2.507, 2.518]}, "Hirshfeld_charge_e": -0.06, "Hirshfeld_spin": 0.12}, {"part": "Me", "count": 1, "distances_Å": {"Zr–C": 2.28}, "Hirshfeld_charge_e": -0.27, "Hirshfeld_spin": 0.02}], "angles_degrees": {"C–Zr–MeCp": [110], "MeCp–Zr–MeCp": [140]}, "zero_point_energy_eV": 7.068, "atoms_Å": "Zr 0.000 0.000 0.000; C -0.747 -1.202 -2.051; C -1.743 -1.476 -1.075; C -3.188 -1.070 -1.144; C -1.125 -2.215 -0.036; C 0.247 -2.422 -0.368; C 0.472 -1.798 -1.624; H -0.907 -0.655 -2.982; H -3.614 -0.941 -0.139; H -3.780 -1.840 -1.666; H -3.310 -0.123 -1.691; H -1.621 -2.551 0.875; H 0.972 -2.996 0.208; H 1.416 -1.781 -2.167; C 0.728 2.384 0.265; C 1.585 1.622 1.093; C 1.694 1.716 2.590; C 2.341 0.759 0.249; C 1.956 1.013 -1.097; C 0.943 2.011 -1.091; H -0.002 3.114 0.618; H 2.466 2.449 2.876; H 1.972 0.747 3.031; H 0.742 2.035 3.038; H 3.118 0.068 0.580; H 2.370 0.532 -1.982; H 0.455 2.443 -1.964; C -1.423 0.416 1.732; H -1.527 1.470 2.044; H -2.435 -0.014 1.655; H -0.929 -0.111 2.579"}}, {"species": "Zr(MeCp)2Me⁺", "spin": "singlet", "spins_relaxed": ["singlet", "triplet"], "starts_relaxed": {"by the learned potential": 52, "by DFT": 6}, "in_ωB97X-D3(BJ)": {"parts": [{"part": "Zr", "count": 1, "Hirshfeld_charge_e": 0.68}, {"part": "MeCp", "count": 1, "distances_Å": {"Zr–C": [2.442, 2.456, 2.461, 2.463, 2.47]}, "Hirshfeld_charge_e": 0.24}, {"part": "MeCp", "count": 1, "distances_Å": {"Zr–C": [2.446, 2.449, 2.465, 2.466, 2.483]}, "Hirshfeld_charge_e": 0.24}, {"part": "Me", "count": 1, "distances_Å": {"Zr–C": 2.213}, "Hirshfeld_charge_e": -0.15}], "angles_degrees": {"C–Zr–MeCp": [110, 111], "MeCp–Zr–MeCp": [138]}, "zero_point_energy_eV": 7.101, "atoms_Å": "Zr 0.000 0.000 0.000; C -0.463 -1.293 -2.020; C -1.607 -1.457 -1.181; C -2.998 -0.964 -1.465; C -1.185 -2.159 -0.023; C 0.208 -2.442 -0.153; C 0.648 -1.923 -1.393; H -0.458 -0.809 -2.998; H -3.549 -0.756 -0.537; H -3.557 -1.733 -2.021; H -2.991 -0.055 -2.086; H -1.822 -2.445 0.813; H 0.820 -2.987 0.569; H 1.660 -1.990 -1.794; C 0.651 2.359 0.306; C 1.634 1.592 0.979; C 1.933 1.616 2.451; C 2.308 0.808 -0.010; C 1.772 1.133 -1.285; C 0.728 2.068 -1.090; H -0.038 3.060 0.778; H 2.723 2.357 2.652; H 2.298 0.643 2.811; H 1.048 1.902 3.037; H 3.140 0.126 0.181; H 2.092 0.719 -2.241; H 0.116 2.520 -1.875; C -1.294 0.318 1.767; H -1.351 1.332 2.189; H -2.301 -0.125 1.779; H -0.687 -0.288 2.485"}}, {"species": "Zr(MeCp)2Me⁻", "spin": "singlet", "spins_relaxed": ["singlet", "triplet"], "electronic_energies_of_other_low_spins_over_this_one_eV": {"triplet": {"ωB97M-V": 0.13, "PBE0-D3(BJ)": 0.0, "r²SCAN-D4": 0.0, "B2GP-PLYP-D3(BJ)": 0.2}}, "starts_relaxed": {"by the learned potential": 52, "by DFT": 6}, "in_ωB97X-D3(BJ)": {"parts": [{"part": "Zr", "count": 1, "Hirshfeld_charge_e": 0.28}, {"part": "MeCp", "count": 1, "distances_Å": {"Zr–C": [2.394, 2.437, 2.455, 2.525, 2.556]}, "Hirshfeld_charge_e": -0.46}, {"part": "MeCp", "count": 1, "distances_Å": {"Zr–C": [2.398, 2.429, 2.464, 2.528, 2.539]}, "Hirshfeld_charge_e": -0.46}, {"part": "Me", "count": 1, "distances_Å": {"Zr–C": 2.355}, "Hirshfeld_charge_e": -0.36}], "angles_degrees": {"C–Zr–MeCp": [110], "MeCp–Zr–MeCp": [140]}, "zero_point_energy_eV": 6.963, "atoms_Å": "Zr 0.000 0.000 0.000; C -0.922 -1.090 -1.997; C -1.797 -1.539 -0.966; C -3.257 -1.201 -0.857; C -1.048 -2.297 -0.046; C 0.315 -2.370 -0.473; C 0.380 -1.635 -1.707; H -1.225 -0.565 -2.902; H -3.666 -1.523 0.113; H -3.840 -1.694 -1.655; H -3.411 -0.113 -0.940; H -1.443 -2.698 0.891; H 1.097 -2.986 -0.032; H 1.257 -1.549 -2.347; C 0.813 2.394 0.234; C 1.546 1.629 1.160; C 1.504 1.767 2.656; C 2.299 0.645 0.444; C 2.025 0.859 -0.955; C 1.079 1.931 -1.085; H 0.082 3.160 0.500; H 2.433 2.222 3.044; H 1.385 0.781 3.134; H 0.657 2.395 2.973; H 3.062 -0.006 0.871; H 2.498 0.328 -1.780; H 0.716 2.378 -2.010; C -1.539 0.502 1.710; H -1.618 1.569 1.992; H -2.565 0.108 1.595; H -1.097 -0.024 2.587"}}], "notes_on_the_results": {"doubts": ["The triplet of Zr(MeCp)2Me⁻ lies too close to its singlet to be sure of its spin.", "The methods disagree on the spin of Zr(MeCp)Me⁻: the doublet is lower in ωB97M-V, by up to 0.17 eV. The relaxed Zr(MeCp)Me⁻ is taken as the quartet in every method.", "The methods disagree on the spin of MeCp⁺: the singlet is lower in ωB97M-V, by up to 0.04 eV. The relaxed MeCp⁺ is taken as the triplet in every method."]}, "run_times": ["ωB97X-D3(BJ) relaxations of a neutral species, with its vibrations, and its single points in four functionals and with spin–orbit coupling, and its ions at that structure, its Hartree–Fock orbitals and its dipole in small fields, in PySCF, 2 runs (27 to 31 atoms): 4,764 to 5,998 s each on 16 vCPUs (AMD EPYC).", "search over the ions' shapes, conformers and spins, with the learned potential OrbMol-v2, 5 runs (4 to 31 atoms): 24 to 387 s each on 4 vCPUs (AMD EPYC, Intel Xeon).", "ωB97X-D3(BJ) relaxations of a cation, with its vibrations, and its single points in four functionals and with spin–orbit coupling, in PySCF, 2 runs (27 to 31 atoms): 2,594 to 2,927 s each on 16 vCPUs (AMD EPYC, Intel Xeon).", "ωB97X-D3(BJ) relaxations of an anion, with its vibrations, and its single points in four functionals and with spin–orbit coupling, in PySCF, 2 runs (27 to 31 atoms): 5,369 to 7,858 s each on 16 vCPUs (AMD EPYC).", "search over shapes, conformers and spins, with the learned potential OrbMol-v2, 2 runs (18 to 27 atoms): 97 to 610 s each on 4 vCPUs (AMD EPYC).", "ωB97X-D3(BJ) relaxations of a neutral species, with its vibrations, and its single points in four functionals and with spin–orbit coupling, and its ions at that structure, its Hartree–Fock orbitals and its dipole in small fields, in PySCF (18 atoms): 3,014 s on 8 vCPUs (AMD EPYC).", "ωB97X-D3(BJ) relaxations of a cation, with its vibrations, and its single points in four functionals and with spin–orbit coupling, in PySCF (18 atoms): 1,707 s on 8 vCPUs (AMD EPYC).", "ωB97X-D3(BJ) relaxations of an anion, with its vibrations, and its single points in four functionals and with spin–orbit coupling, in PySCF (18 atoms): 1,901 s on 8 vCPUs (AMD EPYC).", "ωB97X-D3(BJ) relaxations of a neutral species, with its vibrations, and its single points in four functionals and with spin–orbit coupling, and its ions at that structure, its Hartree–Fock orbitals and its dipole in small fields, in PySCF, 2 runs (4 to 13 atoms): 35 to 669 s each on 4 vCPUs (AMD EPYC).", "ωB97X-D3(BJ) relaxations of a cation, with its vibrations, and its single points in four functionals and with spin–orbit coupling, in PySCF, 2 runs (4 to 13 atoms): 17 to 481 s each on 4 vCPUs (AMD EPYC).", "ωB97X-D3(BJ) relaxations of an anion, with its vibrations, and its single points in four functionals and with spin–orbit coupling, in PySCF, 2 runs (4 to 13 atoms): 29 to 534 s each on 4 vCPUs (AMD EPYC)."]}